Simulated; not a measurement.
{"formula": "Na2PtH4", "space_group": "I4/mmm", "property": "dielectric response", "method": {"name": "r²SCAN perturbation theory, at 0 K", "program": "dft", "known_error": "In our tests against measurements, in r²SCAN, electronic permittivities under 5, in transition metals' compounds, were typically 10% off (4 crystals), and static ones under 20 were 4% off (85, mostly measured at room temperature)."}, "notes": ["The indices and the reflectance, at normal incidence, hold well below the gap and above the vibrations, and the polarisability is by Clausius and Mossotti's relation. A single permittivity is a mean over directions, and the single index and the reflectance follow from the mean electronic permittivity. The principal indices are listed lowest first, and the birefringence is their spread.", "Tensors have x along a and y in the plane of a and b, and a Born tensor is that of the atom at its site's listed position, with a row for each direction of the field.", "The listed frequencies are harmonic, at Γ and transverse, with each degenerate set given once. Stability away from Γ wasn't calculated.", "The values leave out spin–orbit coupling.", "The remaining notes are on the crystal's structure and ground state.", "The gap in r²SCAN is typically 20 to 30% too narrow, by our tests.", "With spin–orbit coupling a gap in r²SCAN is usually too narrow, so it needn't be nearer the real one than the gap without."], "structure": {"cell": {"a": 5.209, "c": 6.627}, "sites": [["Na", "4d", 0, 0.5, 0.25], ["Pt", "2a", 0, 0, 0], ["H", "8h", 0.2231, 0.2231, 0]], "relaxed_in": "r²SCAN", "starting_structure": "a measured one, of the deuterated compound, from the Crystallography Open Database"}, "values": {"static_permittivity": 6.45, "electronic_permittivity": 3.32, "ionic_permittivity": 3.13, "refractive_index": 1.82, "principal_refractive_indices": [1.795, 1.835, 1.835], "birefringence": 0.04, "reflectance_below_the_gap": 0.085, "electronic_polarisability_Å3_per_formula_unit": 9.36, "static_permittivity_tensor": [[6.71, 0, 0], [0, 6.71, 0], [0, 0, 5.92]], "electronic_permittivity_tensor": [[3.37, 0, 0], [0, 3.37, 0], [0, 0, 3.22]], "born_charges_e": [{"site": "Na", "mean": 1.03, "tensor": [[1.02, 0, 0], [0, 1.02, 0], [0, 0, 1.05]]}, {"site": "Pt", "mean": -0.85, "tensor": [[-0.4, 0, 0], [0, -0.4, 0], [0, 0, -1.73]]}, {"site": "H", "mean": -0.3, "tensor": [[-0.41, -0.48, 0], [-0.48, -0.41, 0], [0, 0, -0.09]]}], "infrared_active_frequencies_cm-1": [141, 151, 892, 920, 1747], "permittivity_that_each_adds": [2.03, 0.89, 0.01, 0.01, 0.18], "other_optical_frequencies_cm-1": [149, 189, 425, 465, 858, 890, 2095, 2106], "highest_polar_longitudinal_frequency_cm-1": 1818}, "ground_state": {"method": "r²SCAN", "program": "dft", "energy_above_hull_meV_per_atom": 0, "magnetic_order": "none"}, "notes_on_the_results": {"notes": ["Of the 3.13 that the ions add to the mean permittivity, 2.03 comes from the vibration at 141 cm⁻¹ (kinetic energy 81% Na and 19% Pt) and 0.89 from that at 151 cm⁻¹ (81% Na and 19% Pt). The polar vibrations' mean frequency, weighted by what each adds and taken over inverse squares, is 148 cm⁻¹.", "The lowest optical vibration's kinetic energy is 81% Na and 19% Pt, and the highest one's 100% H.", "The structure's symmetry forbids piezoelectricity."]}, "run_times": {"this_property": ["r²SCAN DFPT Γ-point phonons, permittivity and Born charges with their ground state (7 atoms, 192 k-points, further k-points of its own for the field's response): 13 s on 16 vCPUs (AMD EPYC)."]}}